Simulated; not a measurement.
{"formula": "LiAgGa2Te4", "space_group": "I-4", "property": "lattice thermal conductivity", "of": {"temperature_K": 300}, "method": {"name": "the phonons' Boltzmann equation with three-phonon, four-phonon and isotope scattering, and wave-like tunnelling between branches, on forces from r²SCAN+rVV10", "program": "The DFT code, phono3py 4.13 and FourPhonon 1.3, with our own scripts for the force constants", "known_error": "In our test of r²SCAN near 300 K on 44 crystals that are bonded in three dimensions, it lay typically 13% above single crystals' measured values and 50% above polycrystals', and one in ten was off by a factor of 2."}, "notes": ["The crystal is taken as perfectly ordered, and any mixing of its elements on one kind of site, as in a solid solution, would usually lower the conductivity, and greatly if their masses differ widely.", "The conductivity is a mean over directions, for the perfect lattice as it is at 0 K, whether or not that survives to this temperature.", "The force constants were fitted to the forces in 178 randomly displaced supercells, with Born charges found by perturbation theory with r²SCAN.", "The strongest bonds set the cubic forces' share, which says little of a loosely held atom.", "The carriers' medians are weighted by the heat that each mode carries, and that of the free path needn't be the product of the other two. These medians follow whichever modes still carry the heat, so more scattering can raise them.", "Branches are counted from the lowest at each wavevector.", "The phonons' mesh has 1,210 wavevectors, and a listed mode's share of the heat is that of all its equivalent wavevectors together. The modes nearest Γ also stand for the longer waves that the mesh misses, so their shares, and those of the lowest frequencies, depend on the mesh. The four-phonon rates are sampled at random, so the lifetime and share of a mode that is scattered mostly that way can be far off.", "Tunnelling between branches is in the conductivity, and is left out of the shares of the heat and of the medians.", "Wavevectors q are in the reciprocal axes of the conventional cell.", "The values leave out spin–orbit coupling.", "The remaining notes are on the crystal's structure and ground state.", "r²SCAN+rVV10 puts Cu's and Ag's filled d levels too high, so such a compound's gap is typically 0.6 to 1.1 eV too narrow, and can close.", "With spin–orbit coupling a gap in r²SCAN+rVV10 is usually too narrow, so it needn't be nearer the real one than the gap without."], "structure": {"cell": {"a": 6.329, "c": 11.882}, "sites": [["Li", "2a", 0, 0, 0], ["Ag", "2c", 0, 0.5, 0.25], ["Ga", "2b", 0, 0, 0.5], ["Ga", "2d", 0, 0.5, 0.75], ["Te", "8g", 0.2333, 0.2536, 0.6229]], "relaxed_in": "r²SCAN+rVV10", "starting_structure": "a calculated one, made by putting other elements into a structure from the Materials Project or the Crystallography Open Database and relaxing it with the learned potential PET-OMat"}, "values": {"conductivity_W_per_m_K": 2.5, "conductivity_by_axis_W_per_m_K": {"a": 2.5, "b": 2.5, "c": 2.4}, "isotopically_pure_conductivity_W_per_m_K": 2.5, "conductivity_in_100_nm_grains_W_per_m_K": 1.4, "conductivity_by_axis_within_one_100_nm_grain_W_per_m_K": {"a": 1.5, "b": 1.5, "c": 1.3}, "frequency_below_which_heat_is_carried_in_100_nm_grains_cm-1": {"50%": 32, "90%": 77}, "percent_of_heat_by_the_lowest_three_branches_in_100_nm_grains": 62, "lattice_thermal_diffusivity_mm2_per_s": 1.9, "isochoric_heat_capacity_MJ_per_m3_K": 1.32, "heat_carriers": {"median_free_path_nm": 70, "median_speed_km_per_s": 1.4, "median_lifetime_ps": 41, "percent_of_heat_capacity_that_carries_half_the_heat": 0.74}, "frequency_below_which_heat_is_carried_cm-1": {"50%": 25, "90%": 62}, "percent_of_heat_by_frequency_cm-1": {"0 to 10": 12, "10 to 20": 28, "20 to 30": 24, "30 to 40": 13, "40 to 50": 7, "50 to 60": 5, "60 to 70": 4, "70 to 80": 2, "80 to 90": 2, "over 90": 4}, "percent_of_heat_by_branch": {"1": 29, "2": 28, "3": 19, "4": 3, "5": 6, "6": 3, "7 to 24": 11}, "modes_that_carry_the_most_heat": [{"branch": 3, "at": "q = (1/11, 0, 0)", "equivalent_wavevectors": 4, "frequency_cm-1": 15, "speed_km_per_s": 3.1, "lifetime_ps": 120, "percent_of_heat": 4.5}, {"branch": 2, "at": "q = (1/11, 0, 0)", "equivalent_wavevectors": 4, "frequency_cm-1": 10, "speed_km_per_s": 1.9, "lifetime_ps": 260, "percent_of_heat": 3.9}, {"branch": 3, "at": "q = (1/11, 0, 1/5)", "equivalent_wavevectors": 8, "frequency_cm-1": 25, "speed_km_per_s": 3.1, "lifetime_ps": 43, "percent_of_heat": 3.2}, {"branch": 1, "at": "q = (1/11, 0, 0)", "equivalent_wavevectors": 4, "frequency_cm-1": 8, "speed_km_per_s": 1.7, "lifetime_ps": 270, "percent_of_heat": 3.2}, {"branch": 1, "at": "q = (1/11, 0, 1/5)", "equivalent_wavevectors": 8, "frequency_cm-1": 10, "speed_km_per_s": 1.3, "lifetime_ps": 220, "percent_of_heat": 2.9}, {"branch": 3, "at": "q = (0, 0, 1/5)", "equivalent_wavevectors": 2, "frequency_cm-1": 17, "speed_km_per_s": 3.0, "lifetime_ps": 120, "percent_of_heat": 2.7}, {"branch": 2, "at": "q = (1/11, 0, 1/5)", "equivalent_wavevectors": 8, "frequency_cm-1": 15, "speed_km_per_s": 1.9, "lifetime_ps": 93, "percent_of_heat": 2.5}, {"branch": 3, "at": "q = (1/11, 1/11, 0)", "equivalent_wavevectors": 4, "frequency_cm-1": 22, "speed_km_per_s": 3.1, "lifetime_ps": 70, "percent_of_heat": 2.5}], "heat_capacity_weighted_anharmonic_linewidth_percent_of_frequency": 1.7, "cubic_forces_at_classical_thermal_displacements_percent_of_harmonic": 22, "four_phonon_percent_of_heat_carrying_phonons_scattering": 26, "tunnelling_percent_of_conductivity": 2}, "ground_state": {"method": "r²SCAN+rVV10", "program": "dft", "energy_above_hull_meV_per_atom": 0, "magnetic_order": "none"}, "notes_on_the_results": {"notes": ["The conductivity would be 41% higher without four-phonon scattering, and 1% lower in the relaxation-time approximation.", "Our own correction for the longest sound waves, which phono3py's mesh samples poorly, gives 13% of the conductivity.", "The grains' walls are taken to scatter every phonon. The conductivity in grains includes 0.06 W/(m K) of tunnelling, which was calculated again with the walls' scattering added to the modes' widths. The values by axis within one grain include tunnelling.", "By the fitted force constants, the lowest optical mode at Γ is 37 cm⁻¹, moving the atoms mostly perpendicular to c, with 59% of its kinetic energy on Te and 32% on Ag; and the lowest mode of the waves that double the cell, at q = (1/2, 0, 1/2), is 30 cm⁻¹, with 58% of its kinetic energy on Te, 25% on Ag and 16% on Ga. Under 40 cm⁻¹ the fit can be off by tens of cm⁻¹, and can hide a weak instability. A mode can be low because its atoms are heavy, so these shares needn't show which atom is held most loosely.", "A separate calculation of its harmonic spectrum, by frozen waves, found no imaginary mode at its own wavevectors."]}, "run_times": {"this_property": ["Drawing of randomly displaced supercells: 1 s on 4 vCPUs (AMD EPYC).", "r²SCAN+rVV10 single point, 162 runs: from 5 s (32 atoms, 2×2×2 k-mesh) to 36 s (40 atoms, 2×2×2 k-mesh) on 16 vCPUs, summing to 36 min.", "r²SCAN+rVV10 single point, 20 runs (24 atoms, 9 k-points): 20 to 31 s each on 4 vCPUs (Intel Xeon), summing to 7.9 min.", "r²SCAN DFPT permittivity and Born charges with their ground state (8 atoms, 75 k-points, 6×6×6 k-mesh for the density and further k-points of its own for the field's response): 38 s on 16 vCPUs (AMD EPYC).", "phono3py and FourPhonon, phonon Boltzmann transport with three-phonon scattering and randomly sampled four-phonon processes, after a fit of force constants to given forces (8 atoms, 1,210 three-phonon q-points): 2.7 min on 16 vCPUs (AMD EPYC).", "Together these used 11 vCPU-hours."]}}